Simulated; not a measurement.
{"formula": "AgSiF5", "space_group": "C2/c", "property": "phonon spectrum", "method": {"name": "harmonic phonons by finite displacements in r²SCAN", "program": "The DFT code for the forces and phonopy 4.13 for the interpolation, with our own scripts for the force constants and sums", "known_error": "In our tests of r²SCAN on insulators without moments, the highest optical frequency at Γ, without any longitudinal shift, was typically 1.3% from the measured one (91 crystals) and the entropy at 298 K 1.2% (62), with nine in ten within about 6 and 4%, but one soft polar mode was 30% too low."}, "notes": ["The force constants are from frozen waves at 6 distinct wavevectors, on a superlattice that is at least 12 Å across.", "The LO–TO splitting is from Born charges and ε∞ found by perturbation theory with r²SCAN.", "The optical frequencies at Γ are without the shift of the longitudinal modes.", "The sums over the modes are given whether or not the crystal survives to each temperature, and leave out anharmonicity and thermal expansion.", "An instability between the calculated wavevectors could be missed, as could a weak one to a uniform strain.", "The Debye temperature is that of a Debye spectrum with the same mean frequency, and can lie far from the usual one, which rests on the sound waves.", "The dispersion's lines are in the reciprocal axes of the conventional cell, and run from Γ up to the wave that doubles the primitive cell. A point with * is interpolated, which is least sure for the lowest branches, and can make a real mode imaginary. At ζ = 0 the longitudinal modes have their shift for that direction.", "Wavevectors q are in the reciprocal axes of the conventional cell. After ≡ comes the shortest equivalent one.", "The remaining notes are on the crystal's structure and ground state.", "r²SCAN puts Cu's and Ag's filled d levels too high, so such a compound's gap is typically 1 to 2 eV too narrow, and can close."], "caution": "Some of these results are doubtful; see the notes after them.", "values": {"has_imaginary_modes": null, "highest_frequency_cm-1": 891, "optical_frequencies_at_gamma_cm-1": [48, 68, 81, 86, 94, 98, 99, 110, 127, 165, 169, 173, 224, 236, 240, 254, 265, 284, 295, 339, 396, 423, 427, 432, 434, 452, 474, 474, 487, 518, 525, 571, 642, 669, 698, 783, 789, 795, 802], "highest_longitudinal_frequency_at_gamma_cm-1": 891, "frequencies_at_zone_boundary_cm-1": {"q = (1, 0, 0) ≡ (0, 1, 0)": [14, 46, 48, 70, 73, 74, 80, 90, 98, 109, 128, 128, 148, 164, 166, 227, 235, 241, 259, 266, 283, 296, 342, 396, 421, 426, 431, 437, 446, 478, 486, 494, 507, 539, 571, 654, 664, 700, 775, 783, 808, 870], "q = (1, 0, 1/2)": [37, 37, 47, 47, 78, 78, 91, 91, 106, 106, 114, 114, 184, 184, 216, 216, 224, 224, 237, 237, 354, 354, 358, 358, 435, 435, 462, 462, 474, 474, 506, 506, 512, 512, 533, 533, 698, 698, 804, 804, 834, 834], "q = (1/2, 1/2, 1/2)": [41, 51, 51, 65, 68, 76, 79, 94, 100, 108, 114, 124, 154, 168, 186, 224, 229, 240, 253, 268, 284, 296, 342, 397, 422, 427, 433, 437, 448, 475, 482, 490, 509, 524, 571, 647, 666, 698, 781, 800, 806, 885], "q = (1/2, 1/2, 0)": [41, 46, 50, 69, 72, 75, 81, 87, 98, 99, 106, 116, 188, 199, 209, 213, 224, 226, 236, 239, 354, 354, 360, 360, 433, 434, 461, 462, 471, 477, 514, 521, 527, 527, 535, 545, 698, 701, 790, 790, 799, 841], "q = (0, 0, 1/2)": [44, 44, 63, 63, 78, 78, 90, 90, 100, 100, 109, 109, 182, 182, 222, 222, 225, 225, 234, 234, 354, 354, 358, 358, 433, 433, 464, 464, 472, 472, 509, 509, 529, 529, 532, 532, 699, 699, 797, 797, 826, 826]}, "dispersion_cm-1": {"(ζ, 0, 0)": {"ζ = 0": [0, 0, 0, 48, 68, 81, 90, 94, 98, 99, 110, 128, 168, 169, 173, 224, 236, 240, 254, 265, 295, 339, 397, 423, 425, 432, 434, 452, 460, 474, 486, 487, 518, 525, 614, 642, 669, 698, 783, 791, 802, 819], "ζ = 1/2*": [35, 51, 58, 62, 69, 74, 80, 85, 99, 100, 107, 115, 185, 202, 209, 212, 224, 225, 237, 239, 354, 354, 359, 361, 432, 436, 461, 461, 473, 476, 504, 512, 530, 532, 533, 572, 696, 706, 783, 788, 804, 837], "ζ = 1": [14, 46, 48, 70, 73, 74, 80, 90, 98, 109, 128, 128, 148, 164, 166, 227, 235, 241, 259, 266, 283, 296, 342, 396, 421, 426, 431, 437, 446, 478, 486, 494, 507, 539, 571, 654, 664, 700, 775, 783, 808, 870]}, "(0, ζ, 0)": {"ζ = 0": [0, 0, 0, 48, 68, 81, 86, 98, 99, 110, 122, 127, 165, 169, 173, 224, 236, 240, 257, 265, 284, 295, 340, 397, 423, 427, 432, 434, 453, 474, 474, 494, 518, 525, 571, 646, 669, 698, 786, 789, 795, 883], "ζ = 1/2*": [16, 32, 49, 51, 67, 77, 88, 91, 95, 109, 126, 129, 157, 167, 170, 225, 235, 240, 258, 266, 284, 295, 341, 396, 422, 426, 432, 434, 449, 476, 480, 495, 515, 528, 571, 650, 667, 699, 782, 785, 802, 876], "ζ = 1": [14, 46, 48, 70, 73, 74, 80, 90, 98, 109, 128, 128, 148, 164, 166, 227, 235, 241, 259, 266, 283, 296, 342, 396, 421, 426, 431, 437, 446, 478, 486, 494, 507, 539, 571, 654, 664, 700, 775, 783, 808, 870]}, "(0, 0, ζ)": {"ζ = 0": [0, 0, 0, 48, 68, 81, 90, 94, 98, 99, 110, 134, 167, 169, 173, 224, 236, 240, 254, 265, 295, 339, 390, 397, 423, 428, 432, 434, 452, 474, 485, 487, 518, 525, 584, 642, 669, 698, 783, 792, 802, 860], "ζ = 1/4*": [35, 39, 55, 65, 69, 78, 87, 87, 93, 101, 107, 128, 152, 193, 197, 219, 225, 238, 245, 253, 321, 338, 383, 386, 428, 433, 435, 452, 459, 482, 483, 488, 518, 525, 565, 605, 681, 703, 793, 794, 803, 851], "ζ = 1/2": [44, 44, 63, 63, 78, 78, 90, 90, 100, 100, 109, 109, 182, 182, 222, 222, 225, 225, 234, 234, 354, 354, 358, 358, 433, 433, 464, 464, 472, 472, 509, 509, 529, 529, 532, 532, 699, 699, 797, 797, 826, 826]}}, "density_of_states": {"bin_width_cm-1": 50, "percent_of_modes": [5, 17, 8, 5, 11, 3, 4, 4, 8, 10, 7, 2, 1, 3, 2, 4, 4, 1]}, "mean_frequency_cm-1": 347, "mean_frequency_by_element_cm-1": {"Ag": 81, "Si": 547, "F": 360}, "debye_temperature_of_the_mean_frequency_K": 665, "widest_gap_cm-1": 65, "branch_groups": [{"branches": 20, "range_cm-1": [0, 268], "kinetic_energy_percent": {"F": 64, "Ag": 30}}, {"branches": 16, "range_cm-1": [283, 654], "kinetic_energy_percent": {"F": 86, "Si": 14}}, {"branches": 2, "range_cm-1": [664, 710], "kinetic_energy_percent": {"F": 95}}, {"branches": 4, "range_cm-1": [775, 891], "kinetic_energy_percent": {"Si": 60, "F": 40}}], "zero_point_energy_meV_per_atom": 64.5, "vibrational_free_energy_meV_per_atom": {"50 K": 64, "100 K": 61, "200 K": 48, "298 K": 27, "600 K": -72, "1000 K": -259}, "vibrational_entropy_J_per_K_mol_atoms": {"50 K": 3.3, "100 K": 8.2, "200 K": 16.7, "298 K": 23.7, "600 K": 38.6, "1000 K": 50.7}, "isochoric_heat_capacity_J_per_K_mol_atoms": {"50 K": 5.1, "100 K": 9.4, "200 K": 15.5, "298 K": 19.1, "600 K": 23.0, "1000 K": 24.2}, "isochoric_specific_heat_at_298_K_J_per_g_K": 0.579, "mean_on_site_force_constant_N_per_m": {"Ag": 51, "Si": 613, "F": 193}, "rms_displacement_along_one_axis_at_298_K_Å": null, "rms_displacement_along_one_axis_at_0_K_Å": null, "rms_displacement_by_axis_at_298_K_Å": null}, "structure": {"cell": {"a": 8.318, "b": 9.614, "c": 6.024, "beta": 126.26}, "sites": [["Ag", "4e", 0, 0.1259, 0.25], ["Si", "4c", 0.25, 0.25, 0], ["F", "4e", 0, 0.6926, 0.25], ["F", "8f", 0.1702, 0.095, 0.0164], ["F", "8f", 0.236, 0.3051, 0.2495]], "relaxed_in": "r²SCAN", "starting_structure": "a calculated one from the Alexandria database"}, "ground_state": {"method": "r²SCAN", "program": "dft", "energy_above_hull_meV_per_atom": 20, "magnetic_order": "none"}, "notes_on_the_results": {"notes": ["The zone's boundary is listed only where a wave doubles the cell. The softest mode there has 48% of its kinetic energy on Ag, 40% on F and 12% on Si, and moves the atoms mostly along a.", "A mode at Γ or on the zone's boundary is too soft, beside the calculation's noise, to be sure of its frequency or that it's real, so the displacements are unsettled and may be far off, and the sums at 50 to 200 K are less sure than the rest."]}, "run_times": {"this_property": ["r²SCAN single point, 27 runs (14 atoms, 4×4×4 k-mesh): 13 to 21 s each on 4 vCPUs, summing to 7.7 min.", "r²SCAN single point, 81 runs (28 atoms, 32 k-points): 8 to 13 s each on 16 vCPUs (AMD EPYC), summing to 14 min.", "r²SCAN DFPT permittivity and Born charges with their ground state (14 atoms, 48 k-points, further k-points of its own for the field's response): 18 s on 16 vCPUs (AMD EPYC).", "phonopy, phonon spectrum and thermal properties from given force constants (14 atoms): 4 s on 4 vCPUs (AMD EPYC).", "phonopy, phonon density of states from given force constants (14 atoms): 3 s on 4 vCPUs (AMD EPYC).", "phonopy, phonon dispersion from given force constants (14 atoms): 1 s on 4 vCPUs (AMD EPYC).", "Together these used 4.5 vCPU-hours."]}}